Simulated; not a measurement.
{"formula": "Sc13Sn2", "space_group": "P-1", "property": "Bader charges", "method": {"name": "r²SCAN, with Bader's analysis of the density", "program": "our DFT code", "known_error": "In our tests on over 100 crystals, our DFT code's and VASP's mean charges of an element differed by 0.01 e in the median, and by about 0.3 e at most, in perchlorates, where our DFT code's match a calculation with all the electrons."}, "notes": ["Sites are numbered by element in the order of the structure's list, and are given only where an element's atoms differ by 0.05 e or more.", "A Bader charge is not an oxidation state: in a salt it's usually smaller, and in an alloy it also counts how the atoms share the space.", "Our own script averages the atoms' charges, and gives any maximum of the density on a bond between two like atoms of a non-metal or metalloid to those atoms.", "Electrons between the atoms, as in an electride, count as an atom's unless the density has a maximum there.", "The values leave out spin–orbit coupling."], "caution": "The crystal's structure or ground state is in some doubt; see the notes after the results.", "values": {"mean_charges_e": {"Sc": 0.44, "Sn": -2.42}, "charges_of_unlike_sites_e": {"Sc1": -0.07, "Sc2": 0.31, "Sc3": 0.62, "Sc4": 0.19, "Sc5": 0.24, "Sc6": 0.84, "Sc7": 0.69}, "mean_basin_volumes_Å3": {"Sc": 21.1, "Sn": 41.2}, "electrons_outside_the_atoms_per_formula_unit": 0.88}, "structure": {"cell": {"a": 6.27, "b": 7.887, "c": 8.153, "alpha": 67.34, "beta": 78.1, "gamma": 82.77}, "sites": [["Sc", "1a", 0, 0, 0], ["Sc", "2i", 0.1238, 0.4842, 0.7511], ["Sc", "2i", 0.206, 0.2182, 0.1596], ["Sc", "2i", 0.2679, 0.928, 0.5887], ["Sc", "2i", 0.3107, 0.6561, 0.9782], ["Sc", "2i", 0.3647, 0.4175, 0.3865], ["Sc", "2i", 0.4709, 0.1475, 0.7895], ["Sn", "2i", 0.0582, 0.7712, 0.3781]], "relaxed_in": "r²SCAN", "starting_structure": "a calculated one from the Alexandria database"}, "ground_state": {"method": "r²SCAN", "program": "our DFT code", "energy_above_hull_meV_per_atom": 78, "magnetic_order": "antiferromagnetic", "kind_of_order_is_decided_in_this_method": false}, "notes_on_the_results": {"notes": ["The density has maxima away from the nuclei, whose 0.88 electrons per formula unit belong to no atom.", "The remaining notes are on the crystal's structure and ground state.", "The magnetic order is undecided, since the lowest states are too close to rank with confidence. DFT often gives a metal weak moments that the real one lacks, so this one's may not be real."]}, "run_times": {"this_property": ["Our DFT code, r²SCAN single point with Bader charges (30 atoms, 140 k-points, spin-polarised): 7.4 min on 16 vCPUs (AMD EPYC)."]}}